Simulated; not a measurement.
{"formula": "Ca3SiO", "space_group": "Imma", "property": "point defect", "of": {"defect": "O vacancy"}, "method": {"name": "DD-RSH-CAM supercell at one k-point, with the atoms held where r²SCAN left them after a search in PBEsol, and corrected for its size", "program": "VASP 6.6.1, with our DFT code for the band gap and the permittivities, and pydefect 0.10.1 for the correction", "known_error": "Seven anion vacancies' levels were 0.2 eV from measured ones on average."}, "notes": ["Those differ slightly, which adds to the error of any difference between the runs, and can by itself fail a check.", "The remaining notes are on the crystal's structure and ground state.", "A measured crystal that otherwise matches it is reported with a distortion to a lower symmetry, which the calculated one lacks."], "caution": "Some of these results are doubtful; see the notes after them.", "structure": {"cell": {"a": 6.636, "b": 9.387, "c": 6.659}, "sites": [["Ca", "4e", 0, 0.25, 0.0361], ["Ca", "8g", 0.25, 0.5184, 0.25], ["Si", "4e", 0, 0.25, 0.501], ["O", "4a", 0, 0, 0]], "relaxed_in": "r²SCAN", "starting_structure": "a calculated one from the Materials Project"}, "values": {"host_band_gap_eV": 0.5, "stable_charges": [1, 0], "further_charges_may_be_stable": true, "transition_levels": [{"charges": "+1/0", "above_valence_band_eV": 0.05, "below_conduction_band_eV": 0.45}]}, "ground_state": {"method": "r²SCAN", "program": "our DFT code", "energy_above_hull_meV_per_atom": 0, "magnetic_order": "none"}, "notes_on_the_results": {"notes": ["Charges from +2 to 0 were calculated, in a supercell of 60 atoms whose images lie 11.5 Å apart. There, at one mean-value k-point, away from Γ, VASP relaxed six defect structures with PBEsol, and then, with r²SCAN, the best at each charge that the defect held. A relaxation stops, often at its first step in the second functional, once it is predicted to gain under 4 meV more in the first or 8 meV in the second, and that gain is counted. One that runs out of steps may have up to 50 meV left. The size correction (after Kumagai and Oba) uses a static permittivity of 28 to 32 by axis, from our DFT code's perturbation theory with r²SCAN. That functional gives this crystal a direct gap of only 0.30 eV, so the permittivity is a rough one, from a coarse k-mesh that avoids the points of high symmetry.", "VASP then ran DD-RSH-CAM on two of the defect's structures and on the perfect cell, with the atoms held. Those are the states that were stable in r²SCAN or might become so, and the hybrid hasn't tested any other charge. The valence-band top is the perfect cell's highest level, moved by r²SCAN's step from its k-point to the true top, and the gap of 0.5 eV is DD-RSH-CAM's by our DFT code. DD-RSH-CAM's share of exact exchange falls from 100% at short range to 7% at long range, which is the inverse of the crystal's electronic permittivity, and is half way between at 0.4 Å.", "As the Fermi level rises through the gap, the defect's charge goes from +1 to 0. (+1/0) lies 0.05 eV above the valence-band top and 0.45 eV below the conduction-band bottom. No negative state was found to be stable in the gap.", "Counting from the valence-band top, the study from r²SCAN's energies, in HSE06's gap of 0.6 eV, has (+1/0) at 0.12 eV. That puts (+1/0) 0.47 eV below HSE06's conduction-band bottom.", "At a charge of +1, with one unpaired electron and 72% of the atoms' spin on six Ca, its 6 nearest Ca (at first 2.36 Å away) move about 0.1 Å outwards. At a charge of 0, its 6 nearest Ca (at first 2.36 Å away) move about 0.05 Å outwards.", "No run was made at a negative charge, since the search stops where PBEsol shows no level of the defect's own for more electrons, so such a state isn't ruled out.", "The level (+1/0) lies so near the valence-band top that the charge +1 may not be stable. In our tests on nine oxides of Zn, Cd or main-group metals, DD-RSH-CAM's gap was always wider than the measured one, by 0.7 eV on average. So this gap may be too wide, and levels may lie nearer one edge or both than is given.", "The remaining notes are on the crystal's structure and ground state.", "In r²SCAN, a gap as narrow as this crystal's is often half the real one, or less."]}, "run_times": {"this_property": ["Our DFT code, r²SCAN DFPT permittivity and Born charges with their ground state (10 atoms, 192 k-points, 2,592-point k-mesh for the density and further k-points of its own for the field's response): 2.2 min on 16 vCPUs (AMD EPYC).", "Our DFT code, RPA@r²SCAN dielectric matrix at one q-point with its ground state (10 atoms, 4 k-points, 865 empty bands, 150 eV screening cutoff): 13 s on 16 vCPUs (AMD EPYC).", "Our DFT code, DD-RSH-CAM single point (10 atoms, 4×4×4 k-mesh): 35 s on 16 vCPUs (AMD EPYC).", "Our DFT code, r²SCAN single point (10 atoms, 48 k-points): 4 s on 4 vCPUs (AMD EPYC).", "Our DFT code, HSE06 single point (10 atoms, 4×4×4 k-mesh): 19 s on 16 vCPUs (AMD EPYC).", "Our DFT code, r²SCAN single point with band energies (10 atoms, 108 k-points, bands at 4 k-points): 10 s on 4 vCPUs (AMD EPYC).", "Our DFT code, r²SCAN DFPT permittivity and Born charges with their ground state (10 atoms, 48 k-points): 64 s on 16 vCPUs (AMD EPYC).", "Our DFT code, r²SCAN DFPT Γ-point phonons with their ground state (10 atoms, 48 k-points): 5.3 min on 16 vCPUs (AMD EPYC).", "pydefect, finite-size charge corrections, 7 runs: 1 to 4 s each on 4 vCPUs (AMD EPYC), summing to 15 s.", "Its runs, timed or not, include those on the perfect crystal, and the semilocal search for the defect's structures."]}}